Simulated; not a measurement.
{"material": "amorphous Ba₀.₈Si₀.₂O₁.₂ on GaN", "family": "amorphous insulators on GaN and silicon carbide", "design": {"channel": "GaN", "host": "Ba", "guest": "Si", "share": 0.2, "nitrogen": 0}, "what": "one periodic stack of amorphous Ba₀.₈Si₀.₂O₁.₂ and GaN(0001), with two interfaces", "formula": "Ba36Ga120H18N120O63Si9", "method": "Quenched from the melt with the learned potential PET-MAD, and partly relaxed in r²SCAN with the channel's inner planes held. The barriers use this stack's line-up, HSE06 edges for the channel, and dielectric-dependent PBE0 edges for the vibrating glass. The channel is two mirrored halves, whose backs are capped with hydrogen and face each other across a gap.", "check_against_measurements": {"summary": "Barriers for holes were compared with 18 photoemission values from three groups, mostly of simple oxides on GaN. A change of insulator within one group's values was 0.63 eV off, against 1.03 eV for predicting no change, but among the metal oxides alone it was hardly better than predicting no change. Barriers for electrons failed the same check (1.6 eV off, no better than no change), and oxynitrides, the interface's own dipole and the other properties are unchecked.", "properties": {"barrier for holes": {"bar": "missed, with an error in a change of 0.63 eV, where 0.5 was allowed and predicting no change gives 1.03", "least_change_taken_as_resolved": "0.65 eV"}}, "failed": {"barrier for electrons": "an error in a change of 1.63 eV, against a bar of 0.50 and 1.60 for predicting no change"}}, "known_limit": "Against 12 measured cases on GaN and SiC, ten of this method's conduction edges were within about 0.8 eV, as often high as low. MgO's was about 3 eV too low, and that of an oxide of Al and Ti 1.5 eV too high. So a change in the barrier for electrons between insulators was no better than predicting none.", "caveats": ["By our own rule, a cell is partly crystallised if its cations' strongest Bragg peak is over half a perfect crystal's. Glassy ones have 0.15 to 0.4 of it, and some lie between.", "The hybrid's gaps of these glasses can miss those of real films by about 2 eV either way. Silica's is 9.9 eV against a measured 8.9 (Afanas'ev and Stesmans, 2000), and MgO's barriers on GaN are 2.3 eV for holes and 0.1 for electrons, against a measured 1.2 and 2.8 (Supardan and colleagues, 2019)."], "quench_ps": 13.8, "partly_crystallised": false, "strongest_bragg_peak_of_the_cations": 0.313, "barriers_ev": {"electrons": 1.414, "holes": 0.34}, "r2scan_gap_at_one_k_point_ev": 1.755, "largest_force_left_ev_angstrom": 0.152, "structure_from_learned_potential": {"lattice_angstrom": [[9.567, 5.524, 0.0], [-9.567, 5.524, 0.0], [0.0, 0.0, 52.112]], "sites_fractional": [["Ga", 0.0023, 0.5118, 0.5419], ["Ga", 0.1675, 0.8343, 0.5297], ["Ga", 0.0045, 0.0077, 0.5395], ["Ga", 0.163, 0.334, 0.542], ["Ga", 0.3376, 0.6647, 0.5396], ["Ga", 0.3243, 0.1588, 0.5394], ["Ga", 0.5027, 0.4958, 0.5418], ["Ga", 0.6654, 0.8341, 0.5377], ["Ga", 0.5039, 0.002, 0.5402], ["Ga", 0.6759, 0.3359, 0.539], ["Ga", 0.832, 0.6721, 0.538], ["Ga", 0.8386, 0.1734, 0.5286], ["N", 0.1703, 0.6674, 0.5257], ["N", 0.3376, 0.0002, 0.5253], ["N", 0.1647, 0.1704, 0.5263], ["N", 0.334, 0.4952, 0.5277], ["N", 0.5013, 0.8357, 0.5264], ["N", 0.5003, 0.3263, 0.5278], ["N", 0.6643, 0.6669, 0.5261], ["N", 0.8356, 0.0022, 0.5255], ["N", 0.6669, 0.1661, 0.5249], ["N", 0.837, 0.5084, 0.5265], ["N", 0.0011, 0.8391, 0.5258], ["N", 0.0028, 0.3459, 0.5263], ["Ga", 0.1674, 0.664, 0.4881], ["Ga", 0.3365, 0.0029, 0.4878], ["Ga", 0.1667, 0.1679, 0.4892], ["Ga", 0.3341, 0.4987, 0.49], ["Ga", 0.4996, 0.8335, 0.4891], ["Ga", 0.5, 0.3331, 0.4899], ["Ga", 0.6649, 0.6652, 0.4888], ["Ga", 0.8333, 0.9974, 0.4876], ["Ga", 0.6636, 0.1665, 0.4875], ["Ga", 0.8343, 0.5009, 0.4891], ["Ga", 0.9978, 0.8339, 0.4877], ["Ga", 0.0049, 0.3389, 0.4882], ["N", 0.0, 0.5, 0.4763], ["N", 0.1667, 0.8333, 0.4763], ["N", 0.0, 0.0, 0.4763], ["N", 0.1667, 0.3333, 0.4763], ["N", 0.3333, 0.6667, 0.4763], ["N", 0.3333, 0.1667, 0.4763], ["N", 0.5, 0.5, 0.4763], ["N", 0.6667, 0.8333, 0.4763], ["N", 0.5, 0.0, 0.4763], ["N", 0.6667, 0.3333, 0.4763], ["N", 0.8333, 0.6667, 0.4763], ["N", 0.8333, 0.1667, 0.4763], ["Ga", 0.0, 0.5, 0.4387], ["Ga", 0.1667, 0.8333, 0.4387], ["Ga", 0.0, 0.0, 0.4387], ["Ga", 0.1667, 0.3333, 0.4387], ["Ga", 0.3333, 0.6667, 0.4387], ["Ga", 0.3333, 0.1667, 0.4387], ["Ga", 0.5, 0.5, 0.4387], ["Ga", 0.6667, 0.8333, 0.4387], ["Ga", 0.5, 0.0, 0.4387], ["Ga", 0.6667, 0.3333, 0.4387], ["Ga", 0.8333, 0.6667, 0.4387], ["Ga", 0.8333, 0.1667, 0.4387], ["N", 0.1667, 0.6667, 0.4265], ["N", 0.3333, 1.0, 0.4265], ["N", 0.1667, 0.1667, 0.4265], ["N", 0.3333, 0.5, 0.4265], ["N", 0.5, 0.8333, 0.4265], ["N", 0.5, 0.3333, 0.4265], ["N", 0.6667, 0.6667, 0.4265], ["N", 0.8333, 1.0, 0.4265], ["N", 0.6667, 0.1667, 0.4265], ["N", 0.8333, 0.5, 0.4265], ["N", 0.0, 0.8333, 0.4265], ["N", 1.0, 0.3333, 0.4265], ["Ga", 0.1667, 0.6667, 0.3889], ["Ga", 0.3333, 1.0, 0.3889], ["Ga", 0.1667, 0.1667, 0.3889], ["Ga", 0.3333, 0.5, 0.3889], ["Ga", 0.5, 0.8333, 0.3889], ["Ga", 0.5, 0.3333, 0.3889], ["Ga", 0.6667, 0.6667, 0.3889], ["Ga", 0.8333, 1.0, 0.3889], ["Ga", 0.6667, 0.1667, 0.3889], ["Ga", 0.8333, 0.5, 0.3889], ["Ga", 0.0, 0.8333, 0.3889], ["Ga", 1.0, 0.3333, 0.3889], ["N", 0.0, 0.5, 0.3766], ["N", 0.1667, 0.8333, 0.3766], ["N", 0.0, 0.0, 0.3766], ["N", 0.1667, 0.3333, 0.3766], ["N", 0.3333, 0.6667, 0.3766], ["N", 0.3333, 0.1667, 0.3766], ["N", 0.5, 0.5, 0.3766], ["N", 0.6667, 0.8333, 0.3766], ["N", 0.5, 0.0, 0.3766], ["N", 0.6667, 0.3333, 0.3766], ["N", 0.8333, 0.6667, 0.3766], ["N", 0.8333, 0.1667, 0.3766], ["Ga", 0.0, 0.5, 0.3391], ["Ga", 0.1667, 0.8333, 0.3391], ["Ga", 0.0, 0.0, 0.3391], ["Ga", 0.1667, 0.3333, 0.3391], ["Ga", 0.3333, 0.6667, 0.3391], ["Ga", 0.3333, 0.1667, 0.3391], ["Ga", 0.5, 0.5, 0.3391], ["Ga", 0.6667, 0.8333, 0.3391], ["Ga", 0.5, 0.0, 0.3391], ["Ga", 0.6667, 0.3333, 0.3391], ["Ga", 0.8333, 0.6667, 0.3391], ["Ga", 0.8333, 0.1667, 0.3391], ["N", 0.1667, 0.6667, 0.3268], ["N", 0.3333, 1.0, 0.3268], ["N", 0.1667, 0.1667, 0.3268], ["N", 0.3333, 0.5, 0.3268], ["N", 0.5, 0.8333, 0.3268], ["N", 0.5, 0.3333, 0.3268], ["N", 0.6667, 0.6667, 0.3268], ["N", 0.8333, 1.0, 0.3268], ["N", 0.6667, 0.1667, 0.3268], ["N", 0.8333, 0.5, 0.3268], ["N", 0.0, 0.8333, 0.3268], ["N", 1.0, 0.3333, 0.3268], ["H", 0.3333, 1.0, 0.3072], ["H", 0.1667, 0.1667, 0.3072], ["H", 0.3333, 0.5, 0.3072], ["H", 0.5, 0.8333, 0.3072], ["H", 0.6667, 0.6667, 0.3072], ["H", 0.6667, 0.1667, 0.3072], ["H", 0.8333, 0.5, 0.3072], ["H", 0.0, 0.8333, 0.3072], ["H", 1.0, 0.3333, 0.3072], ["Ga", 0.9895, 0.4926, 0.0084], ["Ga", 0.1837, 0.8341, 0.0012], ["Ga", 0.0008, 0.0028, 0.0005], ["Ga", 0.1662, 0.3331, 0.9984], ["Ga", 0.3233, 0.6768, 0.0037], ["Ga", 0.3321, 0.1616, 0.9975], ["Ga", 0.5013, 0.5111, 0.9962], ["Ga", 0.6579, 0.8456, 0.0017], ["Ga", 0.4987, 0.978, 0.9981], ["Ga", 0.6584, 0.3277, 0.9959], ["Ga", 0.8454, 0.6745, 0.9977], ["Ga", 0.828, 0.1644, 0.001], ["N", 0.1518, 0.6582, 0.0157], ["N", 0.3436, 0.0048, 0.0124], ["N", 0.169, 0.1696, 0.0116], ["N", 0.3288, 0.505, 0.0099], ["N", 0.4913, 0.8241, 0.0168], ["N", 0.4968, 0.3384, 0.0095], ["N", 0.6731, 0.677, 0.0096], ["N", 0.834, 0.0015, 0.0132], ["N", 0.6598, 0.1625, 0.0107], ["N", 0.8238, 0.497, 0.0115], ["N", 0.0126, 0.8401, 0.0112], ["N", 0.9994, 0.3305, 0.013], ["Ga", 0.1664, 0.6673, 0.0524], ["Ga", 0.3359, 0.0019, 0.0495], ["Ga", 0.168, 0.167, 0.0493], ["Ga", 0.3335, 0.5001, 0.0489], ["Ga", 0.4999, 0.8338, 0.0523], ["Ga", 0.4993, 0.3338, 0.048], ["Ga", 0.667, 0.6678, 0.0484], ["Ga", 0.8336, 1.0, 0.0503], ["Ga", 0.6645, 0.166, 0.0487], ["Ga", 0.8286, 0.4994, 0.0501], ["Ga", 0.0018, 0.8343, 0.0493], ["Ga", 0.0006, 0.3308, 0.0508], ["N", 0.0, 0.5, 0.0621], ["N", 0.1667, 0.8333, 0.0621], ["N", 0.0, 0.0, 0.0621], ["N", 0.1667, 0.3333, 0.0621], ["N", 0.3333, 0.6667, 0.0621], ["N", 0.3333, 0.1667, 0.0621], ["N", 0.5, 0.5, 0.0621], ["N", 0.6667, 0.8333, 0.0621], ["N", 0.5, 0.0, 0.0621], ["N", 0.6667, 0.3333, 0.0621], ["N", 0.8333, 0.6667, 0.0621], ["N", 0.8333, 0.1667, 0.0621], ["Ga", 0.0, 0.5, 0.0997], ["Ga", 0.1667, 0.8333, 0.0997], ["Ga", 0.0, 0.0, 0.0997], ["Ga", 0.1667, 0.3333, 0.0997], ["Ga", 0.3333, 0.6667, 0.0997], ["Ga", 0.3333, 0.1667, 0.0997], ["Ga", 0.5, 0.5, 0.0997], ["Ga", 0.6667, 0.8333, 0.0997], ["Ga", 0.5, 0.0, 0.0997], ["Ga", 0.6667, 0.3333, 0.0997], ["Ga", 0.8333, 0.6667, 0.0997], ["Ga", 0.8333, 0.1667, 0.0997], ["N", 0.1667, 0.6667, 0.112], ["N", 0.3333, 1.0, 0.112], ["N", 0.1667, 0.1667, 0.112], ["N", 0.3333, 0.5, 0.112], ["N", 0.5, 0.8333, 0.112], ["N", 0.5, 0.3333, 0.112], ["N", 0.6667, 0.6667, 0.112], ["N", 0.8333, 1.0, 0.112], ["N", 0.6667, 0.1667, 0.112], ["N", 0.8333, 0.5, 0.112], ["N", 0.0, 0.8333, 0.112], ["N", 1.0, 0.3333, 0.112], ["Ga", 0.1667, 0.6667, 0.1495], ["Ga", 0.3333, 1.0, 0.1495], ["Ga", 0.1667, 0.1667, 0.1495], ["Ga", 0.3333, 0.5, 0.1495], ["Ga", 0.5, 0.8333, 0.1495], ["Ga", 0.5, 0.3333, 0.1495], ["Ga", 0.6667, 0.6667, 0.1495], ["Ga", 0.8333, 1.0, 0.1495], ["Ga", 0.6667, 0.1667, 0.1495], ["Ga", 0.8333, 0.5, 0.1495], ["Ga", 0.0, 0.8333, 0.1495], ["Ga", 1.0, 0.3333, 0.1495], ["N", 0.0, 0.5, 0.1618], ["N", 0.1667, 0.8333, 0.1618], ["N", 0.0, 0.0, 0.1618], ["N", 0.1667, 0.3333, 0.1618], ["N", 0.3333, 0.6667, 0.1618], ["N", 0.3333, 0.1667, 0.1618], ["N", 0.5, 0.5, 0.1618], ["N", 0.6667, 0.8333, 0.1618], ["N", 0.5, 0.0, 0.1618], ["N", 0.6667, 0.3333, 0.1618], ["N", 0.8333, 0.6667, 0.1618], ["N", 0.8333, 0.1667, 0.1618], ["Ga", 0.0, 0.5, 0.1994], ["Ga", 0.1667, 0.8333, 0.1994], ["Ga", 0.0, 0.0, 0.1994], ["Ga", 0.1667, 0.3333, 0.1994], ["Ga", 0.3333, 0.6667, 0.1994], ["Ga", 0.3333, 0.1667, 0.1994], ["Ga", 0.5, 0.5, 0.1994], ["Ga", 0.6667, 0.8333, 0.1994], ["Ga", 0.5, 0.0, 0.1994], ["Ga", 0.6667, 0.3333, 0.1994], ["Ga", 0.8333, 0.6667, 0.1994], ["Ga", 0.8333, 0.1667, 0.1994], ["N", 0.1667, 0.6667, 0.2116], ["N", 0.3333, 1.0, 0.2116], ["N", 0.1667, 0.1667, 0.2116], ["N", 0.3333, 0.5, 0.2116], ["N", 0.5, 0.8333, 0.2116], ["N", 0.5, 0.3333, 0.2116], ["N", 0.6667, 0.6667, 0.2116], ["N", 0.8333, 1.0, 0.2116], ["N", 0.6667, 0.1667, 0.2116], ["N", 0.8333, 0.5, 0.2116], ["N", 0.0, 0.8333, 0.2116], ["N", 1.0, 0.3333, 0.2116], ["H", 0.3333, 1.0, 0.2312], ["H", 0.1667, 0.1667, 0.2312], ["H", 0.3333, 0.5, 0.2312], ["H", 0.5, 0.8333, 0.2312], ["H", 0.6667, 0.6667, 0.2312], ["H", 0.6667, 0.1667, 0.2312], ["H", 0.8333, 0.5, 0.2312], ["H", 0.0, 0.8333, 0.2312], ["H", 1.0, 0.3333, 0.2312], ["O", 0.2811, 0.1686, 0.8509], ["Si", 0.7544, 0.3069, 0.8779], ["Ba", 0.1259, 0.3835, 0.8978], ["O", 0.6933, 0.8494, 0.5732], ["O", 0.8122, 0.3938, 0.7605], ["Si", 0.6056, 0.867, 0.8193], ["Ba", 0.9065, 0.5065, 0.8115], ["O", 0.7953, 0.6831, 0.9052], ["Ba", 0.3659, 0.6938, 0.9402], ["O", 0.9407, 0.2753, 0.6331], ["O", 0.6967, 0.2685, 0.6303], ["O", 0.5368, 0.9686, 0.8192], ["O", 0.3289, 0.4077, 0.6287], ["Ba", 0.4559, 0.3436, 0.6577], ["O", 0.2436, 0.9868, 0.7986], ["O", 0.8716, 0.3953, 0.6715], ["O", 0.8149, 0.8359, 0.616], ["Ba", 0.8345, 0.531, 0.6028], ["O", 0.7368, 0.1172, 0.666], ["O", 0.893, 0.6983, 0.9639], ["O", 0.3101, 0.1193, 0.9632], ["O", 0.5915, 0.4464, 0.7617], ["O", 0.138, 0.3072, 0.9623], ["Ba", 0.9688, 0.6303, 0.7034], ["Ba", 0.453, 0.3262, 0.9348], ["O", 0.1614, 0.5571, 0.7174], ["O", 0.1263, 0.038, 0.7566], ["O", 0.6518, 0.3325, 0.8975], ["O", 0.8172, 0.6638, 0.8345], ["O", 0.7287, 0.3314, 0.5721], ["Ba", 0.5031, 0.661, 0.6064], ["O", 0.0583, 0.1772, 0.8637], ["Si", 0.4369, 0.3497, 0.7756], ["Ba", 0.6281, 0.5456, 0.8696], ["Si", 0.2565, 0.0295, 0.7686], ["O", 0.9514, 0.1448, 0.9239], ["O", 0.9208, 0.1692, 0.7215], ["Ba", 0.7741, 0.1397, 0.5911], ["O", 0.964, 0.9889, 0.5745], ["Ba", 0.8209, 0.9523, 0.8871], ["Ba", 0.7865, 0.9048, 0.6745], ["O", 0.6063, 0.9216, 0.9729], ["O", 0.0271, 0.5694, 0.5754], ["O", 0.4802, 0.7085, 0.8118], ["Ba", 0.1453, 0.1513, 0.61], ["O", 0.4706, 0.3808, 0.8059], ["Ba", 0.3892, 0.8062, 0.7208], ["Ba", 0.4715, 0.1636, 0.8265], ["Ba", 0.417, 0.7766, 0.8724], ["O", 0.727, 0.3276, 0.8473], ["O", 0.7426, 0.9231, 0.8002], ["Ba", 0.0361, 0.9093, 0.8267], ["Si", 0.812, 0.2672, 0.6504], ["O", 0.6137, 0.786, 0.71], ["O", 0.3416, 0.67, 0.5739], ["Ba", 0.2711, 0.4096, 0.8289], ["O", 0.2743, 0.1011, 0.5723], ["O", 0.1935, 0.685, 0.909], ["O", 0.5161, 0.0221, 0.5749], ["O", 0.531, 0.4883, 0.5758], ["Ba", 0.1592, 0.4868, 0.6099], ["O", 0.3363, 0.4036, 0.7646], ["O", 0.0371, 0.3655, 0.8067], ["O", 0.1259, 0.7232, 0.8304], ["O", 0.3332, 0.1183, 0.6361], ["O", 0.3028, 0.8021, 0.9775], ["Ba", 0.0656, 0.3496, 0.7568], ["O", 0.8651, 0.1918, 0.9664], ["Ba", 0.6653, 0.1038, 0.932], ["Si", 0.1721, 0.1295, 0.8746], ["O", 0.2933, 0.9261, 0.7524], ["Ba", 0.6789, 0.6563, 0.797], ["Ba", 0.8502, 0.1647, 0.8323], ["O", 0.5008, 0.5431, 0.9616], ["Ba", 0.0281, 0.6928, 0.8756], ["O", 0.3365, 0.7559, 0.6274], ["Ba", 0.4876, 0.52, 0.7211], ["Ba", 0.2949, 0.7812, 0.7961], ["Ba", 0.2311, 0.0624, 0.7073], ["Ba", 0.8729, 0.922, 0.7403], ["O", 0.9677, 0.8692, 0.6986], ["O", 0.7363, 0.1518, 0.8813], ["O", 0.8432, 0.6526, 0.7572], ["Ba", 0.7055, 0.2056, 0.7124], ["O", 0.717, 0.4644, 0.7189], ["Si", 0.7494, 0.488, 0.7497], ["O", 0.664, 0.8664, 0.8482], ["O", 0.9165, 0.4245, 0.8852], ["Si", 0.83, 0.8455, 0.5853], ["Ba", 0.7188, 0.7657, 0.9445], ["Ba", 0.4924, 0.2542, 0.595], ["O", 0.8432, 0.7161, 0.573], ["O", 0.1076, 0.3031, 0.575], ["Ba", 0.4624, 0.9935, 0.6504], ["O", 0.3587, 0.5312, 0.872], ["O", 0.5769, 0.8488, 0.9128], ["Ba", 0.8581, 0.5118, 0.9319], ["O", 0.2402, 0.1992, 0.9022], ["O", 0.08, 0.958, 0.8788], ["O", 0.3102, 0.319, 0.6953], ["O", 0.6641, 0.3254, 0.9609], ["Ba", 0.1295, 0.9506, 0.9335], ["Si", 0.9882, 0.1691, 0.9539], ["Ba", 0.2677, 0.8399, 0.5907], ["O", 0.4354, 0.0167, 0.6972], ["O", 0.3972, 0.1909, 0.7677], ["O", 0.9806, 0.0238, 0.9649], ["Ba", 0.0974, 0.351, 0.687]]}, "structure_after_r2scan": {"lattice_angstrom": [[9.567, 5.524, 0.0], [-9.567, 5.524, 0.0], [0.0, 0.0, 52.112]], "sites_fractional": [["Ga", 0.0041, 0.5123, 0.5419], ["Ga", 0.1683, 0.8338, 0.5308], ["Ga", 0.0049, 0.0056, 0.5392], ["Ga", 0.1622, 0.3315, 0.5418], ["Ga", 0.3389, 0.6647, 0.5401], ["Ga", 0.3258, 0.1584, 0.5394], ["Ga", 0.502, 0.4956, 0.5421], ["Ga", 0.6658, 0.8327, 0.538], ["Ga", 0.5056, 0.002, 0.5402], ["Ga", 0.678, 0.3359, 0.5394], ["Ga", 0.8321, 0.6701, 0.5377], ["Ga", 0.8398, 0.1729, 0.5292], ["N", 0.1722, 0.6678, 0.5257], ["N", 0.3385, 0.9993, 0.5254], ["N", 0.1654, 0.1688, 0.5261], ["N", 0.3335, 0.4944, 0.5278], ["N", 0.5026, 0.8354, 0.5264], ["N", 0.502, 0.3267, 0.528], ["N", 0.6643, 0.6659, 0.526], ["N", 0.8361, 0.0015, 0.5256], ["N", 0.6685, 0.1666, 0.525], ["N", 0.8381, 0.5073, 0.5264], ["N", 0.0017, 0.8376, 0.5257], ["N", 0.0035, 0.3452, 0.5262], ["Ga", 0.1677, 0.6644, 0.4884], ["Ga", 0.3363, 0.0024, 0.4881], ["Ga", 0.1668, 0.1678, 0.4892], ["Ga", 0.3341, 0.4987, 0.4902], ["Ga", 0.4997, 0.8334, 0.4892], ["Ga", 0.5003, 0.3332, 0.4902], ["Ga", 0.6648, 0.6651, 0.489], ["Ga", 0.8333, 0.9975, 0.4878], ["Ga", 0.6639, 0.1666, 0.4878], ["Ga", 0.8343, 0.5007, 0.4892], ["Ga", 0.9984, 0.8338, 0.4879], ["Ga", 0.0047, 0.3388, 0.4884], ["N", 0.0, 0.5, 0.4763], ["N", 0.1667, 0.8333, 0.4763], ["N", 0.0, 0.0, 0.4763], ["N", 0.1667, 0.3333, 0.4763], ["N", 0.3333, 0.6667, 0.4763], ["N", 0.3333, 0.1667, 0.4763], ["N", 0.5, 0.5, 0.4763], ["N", 0.6667, 0.8333, 0.4763], ["N", 0.5, 0.0, 0.4763], ["N", 0.6667, 0.3333, 0.4763], ["N", 0.8333, 0.6667, 0.4763], ["N", 0.8333, 0.1667, 0.4763], ["Ga", 0.0, 0.5, 0.4387], ["Ga", 0.1667, 0.8333, 0.4387], ["Ga", 0.0, 0.0, 0.4387], ["Ga", 0.1667, 0.3333, 0.4387], ["Ga", 0.3333, 0.6667, 0.4387], ["Ga", 0.3333, 0.1667, 0.4387], ["Ga", 0.5, 0.5, 0.4387], ["Ga", 0.6667, 0.8333, 0.4387], ["Ga", 0.5, 0.0, 0.4387], ["Ga", 0.6667, 0.3333, 0.4387], ["Ga", 0.8333, 0.6667, 0.4387], ["Ga", 0.8333, 0.1667, 0.4387], ["N", 0.1667, 0.6667, 0.4265], ["N", 0.3333, 1.0, 0.4265], ["N", 0.1667, 0.1667, 0.4265], ["N", 0.3333, 0.5, 0.4265], ["N", 0.5, 0.8333, 0.4265], ["N", 0.5, 0.3333, 0.4265], ["N", 0.6667, 0.6667, 0.4265], ["N", 0.8333, 1.0, 0.4265], ["N", 0.6667, 0.1667, 0.4265], ["N", 0.8333, 0.5, 0.4265], ["N", 0.0, 0.8333, 0.4265], ["N", 1.0, 0.3333, 0.4265], ["Ga", 0.1667, 0.6667, 0.3889], ["Ga", 0.3333, 1.0, 0.3889], ["Ga", 0.1667, 0.1667, 0.3889], ["Ga", 0.3333, 0.5, 0.3889], ["Ga", 0.5, 0.8333, 0.3889], ["Ga", 0.5, 0.3333, 0.3889], ["Ga", 0.6667, 0.6667, 0.3889], ["Ga", 0.8333, 1.0, 0.3889], ["Ga", 0.6667, 0.1667, 0.3889], ["Ga", 0.8333, 0.5, 0.3889], ["Ga", 0.0, 0.8333, 0.3889], ["Ga", 1.0, 0.3333, 0.3889], ["N", 0.0, 0.5, 0.3766], ["N", 0.1667, 0.8333, 0.3766], ["N", 0.0, 0.0, 0.3766], ["N", 0.1667, 0.3333, 0.3766], ["N", 0.3333, 0.6667, 0.3766], ["N", 0.3333, 0.1667, 0.3766], ["N", 0.5, 0.5, 0.3766], ["N", 0.6667, 0.8333, 0.3766], ["N", 0.5, 0.0, 0.3766], ["N", 0.6667, 0.3333, 0.3766], ["N", 0.8333, 0.6667, 0.3766], ["N", 0.8333, 0.1667, 0.3766], ["Ga", 0.0, 0.5, 0.3391], ["Ga", 0.1667, 0.8333, 0.3391], ["Ga", 0.0, 0.0, 0.3391], ["Ga", 0.1667, 0.3333, 0.3391], ["Ga", 0.3333, 0.6667, 0.3391], ["Ga", 0.3333, 0.1667, 0.3391], ["Ga", 0.5, 0.5, 0.3391], ["Ga", 0.6667, 0.8333, 0.3391], ["Ga", 0.5, 0.0, 0.3391], ["Ga", 0.6667, 0.3333, 0.3391], ["Ga", 0.8333, 0.6667, 0.3391], ["Ga", 0.8333, 0.1667, 0.3391], ["N", 0.1667, 0.6667, 0.3268], ["N", 0.3333, 1.0, 0.3268], ["N", 0.1667, 0.1667, 0.3268], ["N", 0.3333, 0.5, 0.3268], ["N", 0.5, 0.8333, 0.3268], ["N", 0.5, 0.3333, 0.3268], ["N", 0.6667, 0.6667, 0.3268], ["N", 0.8333, 1.0, 0.3268], ["N", 0.6667, 0.1667, 0.3268], ["N", 0.8333, 0.5, 0.3268], ["N", 0.0, 0.8333, 0.3268], ["N", 1.0, 0.3333, 0.3268], ["H", 0.3333, 1.0, 0.3072], ["H", 0.1667, 0.1667, 0.3072], ["H", 0.3333, 0.5, 0.3072], ["H", 0.5, 0.8333, 0.3072], ["H", 0.6667, 0.6667, 0.3072], ["H", 0.6667, 0.1667, 0.3072], ["H", 0.8333, 0.5, 0.3072], ["H", 0.0, 0.8333, 0.3072], ["H", 1.0, 0.3333, 0.3072], ["Ga", 0.9901, 0.4924, 0.0082], ["Ga", 0.1812, 0.8292, 0.0001], ["Ga", 0.0002, 0.001, 0.0011], ["Ga", 0.1663, 0.331, 0.9983], ["Ga", 0.3206, 0.6753, 0.0026], ["Ga", 0.3314, 0.159, 0.9973], ["Ga", 0.5001, 0.5071, 0.9961], ["Ga", 0.6565, 0.8441, 0.0012], ["Ga", 0.5037, 0.9819, 0.9986], ["Ga", 0.6579, 0.326, 0.9963], ["Ga", 0.8468, 0.6728, 0.9979], ["Ga", 0.8286, 0.1636, 0.0005], ["N", 0.1516, 0.6573, 0.0161], ["N", 0.3427, 0.0001, 0.0117], ["N", 0.169, 0.1681, 0.0118], ["N", 0.3286, 0.5041, 0.0097], ["N", 0.489, 0.8222, 0.0164], ["N", 0.4958, 0.3357, 0.0098], ["N", 0.6728, 0.6757, 0.0092], ["N", 0.8324, 0.0001, 0.0132], ["N", 0.6622, 0.1627, 0.0112], ["N", 0.8236, 0.4952, 0.0118], ["N", 0.0128, 0.8391, 0.0115], ["N", 0.9996, 0.3297, 0.0127], ["Ga", 0.1666, 0.6674, 0.0523], ["Ga", 0.3357, 0.0011, 0.0491], ["Ga", 0.1681, 0.167, 0.0492], ["Ga", 0.3333, 0.5005, 0.0486], ["Ga", 0.4994, 0.8333, 0.052], ["Ga", 0.4989, 0.3334, 0.0479], ["Ga", 0.6671, 0.6679, 0.0482], ["Ga", 0.8332, 0.9998, 0.0502], ["Ga", 0.665, 0.1661, 0.0489], ["Ga", 0.8288, 0.4992, 0.05], ["Ga", 0.0023, 0.8342, 0.0492], ["Ga", 0.0006, 0.3308, 0.0506], ["N", 0.0, 0.5, 0.0621], ["N", 0.1667, 0.8333, 0.0621], ["N", 0.0, 0.0, 0.0621], ["N", 0.1667, 0.3333, 0.0621], ["N", 0.3333, 0.6667, 0.0621], ["N", 0.3333, 0.1667, 0.0621], ["N", 0.5, 0.5, 0.0621], ["N", 0.6667, 0.8333, 0.0621], ["N", 0.5, 0.0, 0.0621], ["N", 0.6667, 0.3333, 0.0621], ["N", 0.8333, 0.6667, 0.0621], ["N", 0.8333, 0.1667, 0.0621], ["Ga", 0.0, 0.5, 0.0997], ["Ga", 0.1667, 0.8333, 0.0997], ["Ga", 0.0, 0.0, 0.0997], ["Ga", 0.1667, 0.3333, 0.0997], ["Ga", 0.3333, 0.6667, 0.0997], ["Ga", 0.3333, 0.1667, 0.0997], ["Ga", 0.5, 0.5, 0.0997], ["Ga", 0.6667, 0.8333, 0.0997], ["Ga", 0.5, 0.0, 0.0997], ["Ga", 0.6667, 0.3333, 0.0997], ["Ga", 0.8333, 0.6667, 0.0997], ["Ga", 0.8333, 0.1667, 0.0997], ["N", 0.1667, 0.6667, 0.112], ["N", 0.3333, 1.0, 0.112], ["N", 0.1667, 0.1667, 0.112], ["N", 0.3333, 0.5, 0.112], ["N", 0.5, 0.8333, 0.112], ["N", 0.5, 0.3333, 0.112], ["N", 0.6667, 0.6667, 0.112], ["N", 0.8333, 1.0, 0.112], ["N", 0.6667, 0.1667, 0.112], ["N", 0.8333, 0.5, 0.112], ["N", 0.0, 0.8333, 0.112], ["N", 1.0, 0.3333, 0.112], ["Ga", 0.1667, 0.6667, 0.1495], ["Ga", 0.3333, 1.0, 0.1495], ["Ga", 0.1667, 0.1667, 0.1495], ["Ga", 0.3333, 0.5, 0.1495], ["Ga", 0.5, 0.8333, 0.1495], ["Ga", 0.5, 0.3333, 0.1495], ["Ga", 0.6667, 0.6667, 0.1495], ["Ga", 0.8333, 1.0, 0.1495], ["Ga", 0.6667, 0.1667, 0.1495], ["Ga", 0.8333, 0.5, 0.1495], ["Ga", 0.0, 0.8333, 0.1495], ["Ga", 1.0, 0.3333, 0.1495], ["N", 0.0, 0.5, 0.1618], ["N", 0.1667, 0.8333, 0.1618], ["N", 0.0, 0.0, 0.1618], ["N", 0.1667, 0.3333, 0.1618], ["N", 0.3333, 0.6667, 0.1618], ["N", 0.3333, 0.1667, 0.1618], ["N", 0.5, 0.5, 0.1618], ["N", 0.6667, 0.8333, 0.1618], ["N", 0.5, 0.0, 0.1618], ["N", 0.6667, 0.3333, 0.1618], ["N", 0.8333, 0.6667, 0.1618], ["N", 0.8333, 0.1667, 0.1618], ["Ga", 0.0, 0.5, 0.1994], ["Ga", 0.1667, 0.8333, 0.1994], ["Ga", 0.0, 0.0, 0.1994], ["Ga", 0.1667, 0.3333, 0.1994], ["Ga", 0.3333, 0.6667, 0.1994], ["Ga", 0.3333, 0.1667, 0.1994], ["Ga", 0.5, 0.5, 0.1994], ["Ga", 0.6667, 0.8333, 0.1994], ["Ga", 0.5, 0.0, 0.1994], ["Ga", 0.6667, 0.3333, 0.1994], ["Ga", 0.8333, 0.6667, 0.1994], ["Ga", 0.8333, 0.1667, 0.1994], ["N", 0.1667, 0.6667, 0.2116], ["N", 0.3333, 1.0, 0.2116], ["N", 0.1667, 0.1667, 0.2116], ["N", 0.3333, 0.5, 0.2116], ["N", 0.5, 0.8333, 0.2116], ["N", 0.5, 0.3333, 0.2116], ["N", 0.6667, 0.6667, 0.2116], ["N", 0.8333, 1.0, 0.2116], ["N", 0.6667, 0.1667, 0.2116], ["N", 0.8333, 0.5, 0.2116], ["N", 0.0, 0.8333, 0.2116], ["N", 1.0, 0.3333, 0.2116], ["H", 0.3333, 1.0, 0.2312], ["H", 0.1667, 0.1667, 0.2312], ["H", 0.3333, 0.5, 0.2312], ["H", 0.5, 0.8333, 0.2312], ["H", 0.6667, 0.6667, 0.2312], ["H", 0.6667, 0.1667, 0.2312], ["H", 0.8333, 0.5, 0.2312], ["H", 0.0, 0.8333, 0.2312], ["H", 1.0, 0.3333, 0.2312], ["O", 0.2736, 0.1279, 0.8509], ["Si", 0.7652, 0.2879, 0.8783], ["Ba", 0.1384, 0.368, 0.8973], ["O", 0.6945, 0.8464, 0.5734], ["O", 0.829, 0.3868, 0.7578], ["Si", 0.6171, 0.8448, 0.8175], ["Ba", 0.9164, 0.4906, 0.8099], ["O", 0.7881, 0.6479, 0.9076], ["Ba", 0.3716, 0.6831, 0.9398], ["O", 0.9281, 0.3105, 0.629], ["O", 0.6828, 0.2948, 0.6356], ["O", 0.5567, 0.9528, 0.8165], ["O", 0.3196, 0.3949, 0.6302], ["Ba", 0.4517, 0.3281, 0.6582], ["O", 0.2816, 0.9707, 0.8015], ["O", 0.8809, 0.4014, 0.6742], ["O", 0.8183, 0.8262, 0.6155], ["Ba", 0.8434, 0.5326, 0.6042], ["O", 0.7463, 0.1287, 0.6633], ["O", 0.9017, 0.692, 0.9646], ["O", 0.3103, 0.1193, 0.9631], ["O", 0.5896, 0.406, 0.7626], ["O", 0.1364, 0.3023, 0.9624], ["Ba", 0.9857, 0.6359, 0.7071], ["Ba", 0.4596, 0.3179, 0.9334], ["O", 0.1802, 0.5497, 0.719], ["O", 0.1012, 0.9959, 0.7715], ["O", 0.6516, 0.2997, 0.8975], ["O", 0.8282, 0.6404, 0.8359], ["O", 0.7318, 0.3318, 0.5725], ["Ba", 0.5105, 0.6622, 0.6083], ["O", 0.0627, 0.1575, 0.8635], ["Si", 0.4316, 0.312, 0.7752], ["Ba", 0.6364, 0.5131, 0.8702], ["Si", 0.2479, 0.9962, 0.7724], ["O", 0.9561, 0.1319, 0.924], ["O", 0.9298, 0.1612, 0.7175], ["Ba", 0.7794, 0.1407, 0.5916], ["O", 0.9653, 0.9816, 0.5741], ["Ba", 0.8253, 0.9354, 0.8861], ["Ba", 0.8187, 0.9447, 0.6852], ["O", 0.603, 0.9231, 0.973], ["O", 0.0332, 0.5727, 0.575], ["O", 0.4828, 0.6847, 0.8149], ["Ba", 0.1462, 0.1403, 0.6098], ["O", 0.4605, 0.3239, 0.8058], ["Ba", 0.3985, 0.807, 0.722], ["Ba", 0.4817, 0.1321, 0.8316], ["Ba", 0.4271, 0.7369, 0.8696], ["O", 0.7462, 0.3177, 0.8479], ["O", 0.7378, 0.8774, 0.7959], ["Ba", 0.044, 0.8905, 0.8237], ["Si", 0.8101, 0.2865, 0.6509], ["O", 0.6242, 0.7899, 0.7164], ["O", 0.3478, 0.6721, 0.5743], ["Ba", 0.2689, 0.3675, 0.8277], ["O", 0.2771, 0.0997, 0.5722], ["O", 0.2195, 0.6501, 0.9034], ["O", 0.5215, 0.0245, 0.5748], ["O", 0.523, 0.4867, 0.5761], ["Ba", 0.1664, 0.485, 0.608], ["O", 0.3427, 0.3844, 0.7665], ["O", 0.0443, 0.3477, 0.8059], ["O", 0.1347, 0.6989, 0.8303], ["O", 0.3319, 0.1035, 0.6338], ["O", 0.286, 0.7834, 0.9756], ["Ba", 0.0759, 0.3411, 0.7543], ["O", 0.8644, 0.1875, 0.9658], ["Ba", 0.665, 0.0861, 0.9301], ["Si", 0.1691, 0.1017, 0.8746], ["O", 0.2585, 0.8856, 0.7534], ["Ba", 0.662, 0.606, 0.801], ["Ba", 0.8544, 0.1461, 0.831], ["O", 0.4996, 0.5332, 0.9614], ["Ba", 0.0363, 0.672, 0.8747], ["O", 0.3521, 0.7594, 0.6287], ["Ba", 0.4975, 0.5182, 0.7235], ["Ba", 0.3028, 0.7525, 0.796], ["Ba", 0.2408, 0.0658, 0.7128], ["Ba", 0.8637, 0.8875, 0.7483], ["O", 0.9861, 0.8678, 0.7054], ["O", 0.7474, 0.1324, 0.88], ["O", 0.8319, 0.6306, 0.7628], ["Ba", 0.7187, 0.2141, 0.7117], ["O", 0.7251, 0.472, 0.7199], ["Si", 0.7515, 0.4736, 0.7507], ["O", 0.6899, 0.8585, 0.8456], ["O", 0.9208, 0.4057, 0.8884], ["Si", 0.8305, 0.8389, 0.585], ["Ba", 0.7221, 0.7499, 0.944], ["Ba", 0.4955, 0.2557, 0.5952], ["O", 0.84, 0.7075, 0.5725], ["O", 0.101, 0.2935, 0.5745], ["Ba", 0.4697, 0.9954, 0.652], ["O", 0.3804, 0.4955, 0.871], ["O", 0.5859, 0.834, 0.9129], ["Ba", 0.8611, 0.4947, 0.9332], ["O", 0.2415, 0.1743, 0.902], ["O", 0.0712, 0.9325, 0.8804], ["O", 0.3181, 0.3196, 0.6973], ["O", 0.6613, 0.3185, 0.9615], ["Ba", 0.1242, 0.9515, 0.9335], ["Si", 0.9877, 0.1629, 0.9539], ["Ba", 0.2781, 0.8452, 0.5924], ["O", 0.445, 0.024, 0.699], ["O", 0.374, 0.1557, 0.7631], ["O", 0.9787, 0.0187, 0.9659], ["Ba", 0.1174, 0.3646, 0.6844]]}, "definitions": "The barrier for holes is the channel's valence edge less the insulator's, and that for electrons is the insulator's conduction edge less the channel's. By our own rule, the glass's valence edge passes over one filled level for every 20 anions, which in oxides usually puts it 0.2 to 0.7 eV under the highest, and with nitrogen can put it further. Its conduction edge passes over up to as many empty levels that are spread over fewer than ten atoms.", "run_times": ["r²SCAN and HSE06 on the channel's crystal (4 atoms): 11 s on 16 vCPUs (Intel Xeon).", "melt, quench and vibrations of the glass with PET-MAD, 6 runs (99 atoms): 1,339 to 1,842 s each on 4 vCPUs (AMD EPYC).", "r²SCAN relaxation of the glass in the DFT code, 6 runs (99 atoms): 392 to 1,253 s each on 16 vCPUs (Intel Xeon).", "levels of the glass in the DFT code, once with HSE06 and twice with dielectric-dependent PBE0, 6 runs (99 atoms): 491 to 1,026 s each on 16 vCPUs (Intel Xeon).", "melt and quench of the insulator on the channel with PET-MAD, 10 runs (276 atoms): 1,271 to 3,115 s each on 16 vCPUs (AMD EPYC).", "r²SCAN relaxation of the stack in the DFT code, 10 runs (366 atoms): 627 to 1,611 s each on 16 vCPUs (Intel Xeon)."]}